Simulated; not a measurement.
{"formula": "La4As3Se", "space_group": "I4/mmm", "property": "electric field gradients and quadrupole couplings", "method": {"name": "r²SCAN+rVV10", "program": "dft", "known_error": "In our tests on 74 crystals, 83 quadrupole couplings of various elements lay typically 10% from the measured ones, and within 25% four times in five, though small ones can be far off."}, "notes": ["The gradients are for atoms at rest. Vzz is the tensor's principal value of largest size. A coupling is the size of eQVzz/h, for the isotope's tabulated quadrupole moment Q (Stone, IAEA, INDC(NDS)-0833, 2021). A site's number counts its element's sites in the structure's order."], "caution": "Some of these results are doubtful; see the notes after them.", "values": {"sites": {"La1": {"Vzz_1e21_V_per_m2": 7.29, "asymmetry": 0.07, "isotope": "139La", "quadrupole_coupling_size_MHz": 36.3, "highest_NQR_line_MHz": 7.78}, "La2": {"Vzz_1e21_V_per_m2": 3.9, "asymmetry": 0.0, "isotope": "139La", "quadrupole_coupling_size_MHz": 19.4, "highest_NQR_line_MHz": 4.16}, "As1": {"Vzz_1e21_V_per_m2": -2.41, "asymmetry": 0.0, "Vzz_axis": "along c (towards a neighbouring La)", "isotope": "75As", "quadrupole_coupling_size_MHz": 18.2, "highest_NQR_line_MHz": 9.08}, "As2": {"Vzz_1e21_V_per_m2": 0.53, "asymmetry": 0.0, "Vzz_axis": "along c (towards a neighbouring La)", "isotope": "75As", "quadrupole_coupling_size_MHz": 4.02, "highest_NQR_line_MHz": 2.01}, "Se": {"Vzz_1e21_V_per_m2": 0.24, "asymmetry": 0.0}}}, "structure": {"cell": {"a": 6.149, "c": 12.294}, "sites": [["La", "4c", 0, 0.5, 0], ["La", "4e", 0, 0, 0.2465], ["As", "2a", 0, 0, 0], ["As", "4d", 0, 0.5, 0.25], ["Se", "2b", 0, 0, 0.5]], "relaxed_in": "r²SCAN+rVV10", "starting_structure": "a calculated one from the Alexandria database"}, "ground_state": {"method": "r²SCAN+rVV10", "program": "dft", "energy_above_hull_meV_per_atom": 1, "magnetic_order": "none"}, "notes_on_the_results": {"notes": ["By Löwdin's projections, As1's p orbital along the axis of Vzz holds 1.33 electrons, and the two across it 1.32 each on average; As2's p orbital along the axis of Vzz holds 1.32 electrons, and the two across it 1.32 each on average. These counts move charge from anions to cations, so they compare only between sites with like neighbours, and to about 0.03 electron. In our tests an imbalance of under 0.2 electron followed the gradient poorly.", "At La1, La2 and Se, a coarser mesh of k-points may change the gradient by up to a quarter, or by 0.04 × 10²¹ V/m² where it is small."]}, "run_times": {"this_property": ["r²SCAN+rVV10 single point with electric field gradients, 2 runs (8 atoms): 12 s (864 k-points) and 20 s (2,025 k-points) on 16 vCPUs (AMD EPYC).", "r²SCAN+rVV10 single point (8 atoms, 392 k-points): 35 s on 4 vCPUs (AMD EPYC).", "Together these used 11 vCPU-minutes."]}}